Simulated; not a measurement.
{"film": "amorphous Ga₂O₃", "defect": "two H in an oxygen vacancy", "series": "Pairs of H in oxygen vacancies in amorphous Ga₂O₃, from site to site", "method": "Plane-wave PAW DFT in our DFT code, at the one k-point (¼, ¼, ¼) and at the film's own fixed lattice. r²SCAN found the structures, with the middle of a smooth cutoff at 330 eV in the searches and then at 540 eV. HSE06, DD-PBE0 and HISS are single points at those structures, at 510 eV. DD-PBE0 has 1/ε∞ = 0.307 of exact exchange, by the film's calculated ε∞, and HISS is a double range-separated hybrid. An even number of electrons was relaxed without spin, and then tested for a lower magnetic state in r²SCAN, but in the hybrids only at saddles with a narrow gap. \"HSE06, relaxed\" is no single point, but has each structure converged again in HSE06. At each charge DFT relaxed starting structures about the site, and for a full shell that stayed there a learned potential proposed more. The lowest form at the site was taken, which needn't be the lowest in the cell. Where hops were searched, it then settled, step by step, into any lower minimum that it reaches with its electrons kept, either over less than 0.2 eV or, if that minimum is no hop away, by a way no higher than its lowest hop. Values are for the settled form unless they say otherwise. At charge 0 only forms with both H on metals were searched, and others may lie lower. At +2, which was searched less widely, the pair is H₂, or one H on metal with a hydroxyl near it. A formation energy has the Fermi level at the conduction edge, counts O from ½O₂ and H from ½H₂ at rest, and has Kumagai and Oba's correction for a charge's images. A level (q/q′) is the Fermi level at which those charges tie. Levels are counted from the same method's conduction edge in the perfect cell, with its atoms at rest, so a negative one is in the gap and a positive one in the band. That edge is at Γ, from a 2×2×2 mesh. Electrons that spread over more than a quarter of the atoms are the band's, and give no value. Atoms' shares and charges, lengths and harmonic wavenumbers are r²SCAN's. A free energy adds the ideal gas and three modes for each atom that comes or goes, and no other change in the film's vibrations or edges. To see whether the glass itself had relaxed, each full shell's form was undone, with any missing O put back in the best of up to 25 holes. A form one hop away wasn't, and may include such a gain. It's the end of one of the lowest few hops, and others may end lower. In, Ga and Zn count as bonded to O within 2.65, 2.35 and 2.5 Å, and to H within 2.45, 2.2 and 2.25. A bond to O is broken or made if it passes that by 0.15 Å on both sides. Coordinates are in Å from the O, the vacant site, the H or the middle of two H.", "film's_making": "The film is modelled by 8 cubic, periodic and stoichiometric cells of 180 atoms, with no surface and no hydrogen of their own. A learned potential cooled each from a melt, at 10 K/ps from 1,900 to 700 K, at no pressure. r²SCAN relaxed the cells to zero pressure, though a cube keeps a shear stress of about 1 GPa, and aged them: it put a vacancy (neutral, and +2) or a proton at each O, or a hydride beside each metal atom, relaxed, undid that and relaxed again, and kept any form that was over 0.04 eV lower with no O–O or metal–metal bond. A wider search can still find lower ones. A sputtered or ALD film isn't made so, and its structure may differ.", "known_errors": "At 34 sites r²SCAN's search was repeated with twice the effort and another seed. Of their 60 forms, 49 kept their energy within 0.05 eV. Seven came out lower, by up to 0.4 eV (about 30% of r²SCAN's gap), and four higher, by up to 0.75. Forms in five compositions were relaxed again in cells eight times as large, in r²SCAN at the lower cutoff and with no new search. Some bare vacancies then gave their electrons to the band, and fell by 0.4 to 1.5 eV (30% of r²SCAN's gap or more), so the small cell can hold forms that a film wouldn't. They were all three neutral ones whose filled level lay within 0.3 eV of the conduction edge, three of 13 from there to 0.7, and seven of nine at +1 within 0.6, but none of 13 deeper forms. With electrons kept at the defect, 39 levels moved by 0.05 eV (root mean square; 4% of that gap), and 81 formation energies by 0.06, but 20 others, in which more than five atoms move over 0.5 Å, by 0.18 (15%). At the same structures, 16 r²SCAN levels differed in VASP by 0.04 eV, and 40 formation energies by 0.07 (root mean squares; 3 and 5% of the gap). From each method's conduction edge, 29 levels lay on average 0.57 eV higher in r²SCAN than in the RPA with G₀W₀'s edge, and 0.40 higher in HSE06 (19 and 14% of G₀W₀'s gap). DD-PBE0's and HISS's differed from the RPA's by 2 and 5% of it (root mean squares), though their gaps are 17% wider.", "lab_check": "We found no measured thermodynamic level or formation energy of this defect in an amorphous film, so those and their trends with composition are unchecked. HSE06's gap of amorphous InGaZnO₄ is 21% under measured ones, and DD-PBE0's and HISS's are 8 to 9% over.", "cell": {"atoms": "Ga72 O108", "side_Å": 12.88, "film's_density_g/cm³": 5.26}, "site": "cell 2, site 148 (Ga3), an O that was chosen at random, apart from its cell's others", "that_O_in_the_perfect_film": {"its_metals_(and_how_many_O_each_has)": "Ga at 1.86 Å (5 O), Ga at 1.86 Å (5 O), Ga at 1.91 Å (5 O)", "Bader_charge_e": -1.34, "electron's_potential_energy_over_the_mean_at_O_eV": -0.17, "atoms_within_3.5_Å_xyz": "O 0.00 0.00 0.00; Ga -0.43 -1.02 1.49; Ga -0.23 1.84 0.11; Ga 1.60 0.06 -1.04; O 1.52 1.94 -0.83; O 1.46 -1.93 -1.29; O -0.69 0.63 2.65; O 1.23 -1.54 2.06; O 0.64 0.10 -2.80; O -2.18 1.80 0.65; O -0.97 2.29 -1.62; Ga 0.09 -1.76 -2.49; O -0.93 -2.87 0.52; O -2.27 -1.13 1.85; O 3.21 -0.22 -0.13; O 0.25 2.93 1.51; Ga 2.96 -0.56 1.71"}, "cell's_gap_eV": {"r²SCAN": 2.5, "HSE06": 3.67, "DD-PBE0": 4.98, "HISS": 4.73, "HSE06, relaxed": 3.7}, "calculated_static_permittivity_in_the_correction": 11.1, "charges": [{"charge": "+2", "starting_structures": "31", "hydrogen_is": "one H on metal and a hydroxyl", "hydrogen": [{"nearest_O_Å": 2.639, "its_metals": "Ga at 1.71 Å (4 O), Ga at 1.82 Å (4 O)", "other_H_Å": 3.517, "Bader_charge_e": -0.51}, {"nearest_O_Å": 0.975, "next_O_Å": 1.74, "between_those_O_Å": 2.66, "nearest_O's_metals": "Ga at 1.87 Å (4 O), Ga at 1.89 Å (4 O)", "other_H_Å": 3.517, "Bader_charge_e": 0.63}], "from_the_chosen_site_Å": 1.86, "film's_change": {"furthest_move": "Ga by 1.30 Å", "move_over_0.5_Å": "1 Ga and 1 O", "bonds_broken": "1 Ga–O", "bonds_made": "1 Ga–O"}, "atoms_within_3.5_Å_xyz": "Ga 1.04 -0.29 0.81; O -0.83 -0.24 1.04; H 1.45 0.83 -0.56; H -1.45 -0.83 0.56; O 0.53 -2.03 -0.18; Ga -1.45 1.53 1.18; O 0.81 1.24 1.97; O -0.58 2.56 -0.07; Ga -0.79 -2.16 -1.50; O -2.38 -1.39 -0.79; Ga 1.34 2.53 -0.64; O 2.74 -0.83 1.18; O -0.13 -1.34 -3.04; O -3.11 1.23 0.45; O -2.29 1.36 -2.20", "H's_wavenumbers_cm⁻¹": [3474, 1486, 1142, 1029, 741, 718], "formation_energy_eV": {"r²SCAN": 4.9, "HSE06": 5.34, "DD-PBE0": 6.51, "HISS": 6.54, "HSE06, relaxed": 5.38}, "of_which_the_images'_correction_in_r²SCAN_eV": 0.48, "to_add_for_a_free_energy_eV": {"for its O, against 0.2 bar of O₂": {"100 °C": -0.41}, "for its H, against 0.05 bar of H₂": {"100 °C": 0.77}, "note": "Those two gases can't be in equilibrium together. In H₂, water sets a far lower potential for O, which wasn't calculated."}}, {"charge": "+1", "starting_structures": "2, of which 1 trapped their charge elsewhere in the film and 1 gave electrons to the conduction band", "no_form": "r²SCAN found none here, and the hybrids weren't tried."}, {"charge": "0", "starting_structures": "39", "hydrogen_is": "two H on metals", "hydrogen": [{"nearest_O_Å": 2.381, "its_metals": "Ga at 1.60 Å (4 O), Ga at 1.81 Å (3 O)", "other_H_Å": 2.224, "Bader_charge_e": -0.47}, {"nearest_O_Å": 2.397, "its_metals": "Ga at 1.69 Å (3 O), Ga at 1.87 Å (4 O)", "other_H_Å": 2.224, "Bader_charge_e": -0.49}], "from_the_chosen_site_Å": 0.31, "film's_change": {"furthest_move": "O by 1.08 Å", "move_over_0.5_Å": "2 O and 2 Ga", "bonds_broken": "1 Ga–O", "bonds_made": "2 Ga–O"}, "H's_wavenumbers_cm⁻¹": [1920, 1438, 1097, 891, 863, 637], "formation_energy_eV": {"r²SCAN": 4.87, "HSE06": 4.87, "DD-PBE0": 4.99, "HISS": 5.34, "HSE06, relaxed": 4.86}, "to_add_for_a_free_energy_eV": {"for its O, against 0.2 bar of O₂": {"100 °C": -0.41}, "for its H, against 0.05 bar of H₂": {"100 °C": 0.66}, "note": "Those two gases can't be in equilibrium together. In H₂, water sets a far lower potential for O, which wasn't calculated."}}], "level_(+2/0)_from_the_conduction_edge_eV": {"r²SCAN": -0.02, "HSE06": -0.23, "DD-PBE0": -0.76, "HISS": -0.6, "HSE06, relaxed": -0.26}, "stable_charge_at_the_conduction_edge,_before_any_hop": {"r²SCAN": "0", "HSE06": "0", "DD-PBE0": "0", "HISS": "0", "HSE06, relaxed": "0"}, "those_methods_agree_on_it": true, "formation_energy_of_this_site's_vacancy_with_no_H,_before_any_settling_elsewhere,_by_charge_eV": {"+2": {"r²SCAN": 6.82, "HSE06": 7.11, "DD-PBE0": 8.22, "HISS": 8.17, "HSE06, relaxed": 7.15}, "0": {"r²SCAN": 4.55, "HSE06": 4.26, "DD-PBE0": 4.34, "HISS": 4.54, "HSE06, relaxed": 4.26}}, "energy_of_filling_it_from_H₂,_for_each_H,_with_electrons_at_the_conduction_edge_eV": {"from charge 0 to 0": {"r²SCAN": 0.16, "HSE06": 0.3, "DD-PBE0": 0.33, "HISS": 0.4, "HSE06, relaxed": 0.3}, "from charge +2 to 0": {"r²SCAN": -0.98, "HSE06": -1.12, "DD-PBE0": -1.61, "HISS": -1.41, "HSE06, relaxed": -1.14}}, "note_on_the_runs": "A run of rough relaxations has up to four, with the time of all and the steps of the longest.", "run_times": ["rough r²SCAN relaxations of a search, in our DFT code, 35 runs (180 to 181 atoms): 33 to 733 s each on 8 vCPUs (AMD EPYC, Intel Xeon).", "relaxations with a learned potential, and not DFT, 2 runs (181 atoms): 7 to 8 s each on one shared H100.", "r²SCAN relaxation and single point, in our DFT code, 4 runs (180 to 181 atoms): 208 to 251 s each on 8 vCPUs (AMD EPYC).", "single points in HSE06, DD-PBE0, HISS, with the search for lower states, in our DFT code, 3 runs (180 to 181 atoms): 35 to 50 s each on one H200.", "HSE06 relaxation and single point, in our DFT code, 3 runs (180 to 181 atoms): 20 to 25 s each on one H200.", "r²SCAN force constants by finite differences, in our DFT code, 3 runs (180 to 181 atoms): 294 to 726 s each on 8 vCPUs (AMD EPYC).", "the molecule O₂ in each method, in our DFT code (2 atoms): 46 s on one H200.", "the molecule H₂ in each method, in our DFT code (2 atoms): 47 s on one H200.", "single points in r²SCAN, HSE06, DD-PBE0, HISS, with the search for lower states, in our DFT code (180 atoms): 117 s on one H200.", "single points in HSE06, with the search for lower states, in our DFT code (180 atoms): 35 s on one H200."]}